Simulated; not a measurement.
{"formula": "Ca2Ni3Al9", "space_group": "Cmcm", "property": "electric field gradients and quadrupole couplings", "method": {"name": "r²SCAN", "program": "our DFT code", "known_error": "In our tests on 74 crystals, 83 quadrupole couplings of various elements lay typically 10% from the measured ones, and within 25% four times in five, though small ones can be far off."}, "notes": ["The gradients are for atoms at rest. Vzz is the tensor's principal value of largest size. A coupling is the size of eQVzz/h, for the isotope's tabulated quadrupole moment Q (Stone, IAEA, INDC(NDS)-0833, 2021). A site's number counts its element's sites in the structure's order."], "caution": "Some of these results are doubtful; see the notes after them.", "values": {"sites": {"Ca": {"Vzz_1e21_V_per_m2": 0.19, "asymmetry": 0.61, "isotope": "43Ca", "quadrupole_coupling_size_MHz": 0.186, "highest_NQR_line_MHz": 0.038}, "Ni1": {"Vzz_1e21_V_per_m2": 2.29, "asymmetry": 0.88, "isotope": "61Ni", "quadrupole_coupling_size_MHz": 8.96, "highest_NQR_line_MHz": 5.03}, "Ni2": {"Vzz_1e21_V_per_m2": 1.01, "asymmetry": 0.4, "isotope": "61Ni", "quadrupole_coupling_size_MHz": 3.94, "highest_NQR_line_MHz": 2.02}, "Al1": {"Vzz_1e21_V_per_m2": 1.2, "asymmetry": 0.8, "Vzz_axis": "along a", "isotope": "27Al", "quadrupole_coupling_size_MHz": 4.24, "highest_NQR_line_MHz": 1.16}, "Al2": {"Vzz_1e21_V_per_m2": 3.41, "asymmetry": 0.02, "Vzz_axis": "at 77° to its shortest bond (to Ni)", "isotope": "27Al", "quadrupole_coupling_size_MHz": 12.1, "highest_NQR_line_MHz": 3.63}, "Al3": {"Vzz_1e21_V_per_m2": 1.37, "asymmetry": 0.78, "Vzz_axis": "at 90° to its shortest bond (to Ni)", "isotope": "27Al", "quadrupole_coupling_size_MHz": 4.84, "highest_NQR_line_MHz": 1.33}, "Al4": {"Vzz_1e21_V_per_m2": 1.9, "asymmetry": 0.17, "Vzz_axis": "along c", "isotope": "27Al", "quadrupole_coupling_size_MHz": 6.74, "highest_NQR_line_MHz": 2.01}}}, "structure": {"cell": {"a": 12.754, "b": 7.466, "c": 9.287}, "sites": [["Ca", "8g", 0.161, 0.1672, 0.25], ["Ni", "4a", 0, 0, 0], ["Ni", "8e", 0.3299, 0, 0], ["Al", "4c", 0, 0.8727, 0.25], ["Al", "8f", 0, 0.3322, 0.0428], ["Al", "8g", 0.1052, 0.5538, 0.25], ["Al", "16h", 0.1684, 0.1665, 0.5718]], "relaxed_in": "r²SCAN", "starting_structure": "a guess, made by putting other elements into another crystal's structure, and relaxing or resizing it with learned potentials"}, "ground_state": {"method": "r²SCAN", "program": "our DFT code", "energy_above_hull_meV_per_atom": 2, "magnetic_order": "none"}, "notes_on_the_results": {"notes": ["By Löwdin's projections, Al2's p orbital along the axis of Vzz holds 0.63 electrons, and the two across it 0.82 each on average; Al3's p orbital along the axis of Vzz holds 0.68 electrons, and the two across it 0.78 each on average; Al4's p orbital along the axis of Vzz holds 0.71 electrons, and the two across it 0.81 each on average. These counts move charge from anions to cations, so they compare only between sites with like neighbours, and to about 0.03 electron. In our tests an imbalance of under 0.2 electron followed the gradient poorly.", "The gradient at Ni1 and Ni2 is less sure than the known error says. In our repeats of gradients over 0.3 × 10²¹ V/m² that passed our other checks, our DFT code's and VASP's sizes differed by over a quarter at 17 of 48 sites of Ni and 12 of 44 of Ir, against 4% of all others.", "At Ca, Ni1 and Ni2, a coarser mesh of k-points may change the gradient by up to a quarter, or by 0.04 × 10²¹ V/m² where it is small.", "Where the asymmetry is near 1, Vzz's sign and axis say little."]}, "run_times": {"this_property": ["Our DFT code, r²SCAN single point with electric field gradients, 2 runs (28 atoms): 7 s (144 k-points) and 17 s (240 k-points) on 16 vCPUs (AMD EPYC).", "Our DFT code, r²SCAN single point (28 atoms, 192 k-points): 41 s on 16 vCPUs (Intel Xeon).", "Together these used 17 vCPU-minutes."]}}